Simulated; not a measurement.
{"formula": "C15H11NO4", "space_group": "P-1", "property": "orbital make-up of the electronic states", "method": {"name": "r²SCAN+rVV10, with Löwdin's projections of the states", "program": "our DFT code", "known_error": "In our tests on 61 crystals, our DFT code and VASP agreed within 0.05 eV on a centre and 1 point on a share nine times in ten, but another choice of orbitals often changes a share by 10 to 60% of itself, and typically moves a centre by 0.1 eV, or by 0.3 for an early metal's d and 0.7 for a metal's p."}, "notes": ["Our DFT code projects the states on free atoms' orbitals, made orthogonal by Löwdin's method, and our own script averages over energy, so counts and shares are approximate.", "A shell's centre is the mean energy of the middle 80% of its filled states, over all its element's atoms, and its marks are the means around their 10% and 90% points. Its count includes its share of the bonds, so a formally empty shell has one too.", "Energies are from the valence-band top, and states are counted down to −12 eV. A shell may have gaps between its marks, so its centre is a mean and needn't be a level. Weight in a distant band can pull a mark far out, and the centre too.", "The shares of the highest filled and the lowest empty state are means over any states that are degenerate with them. Those within 0.3 eV can differ, since a flatter band nearby can outweigh that state.", "The rest of the states lies in shells that aren't named, such as most elements' outer s, or in no orbital, as between the atoms.", "The remaining notes are on the crystal's structure and ground state.", "In a crystal of molecules, the gap in r²SCAN+rVV10 was typically 35 to 45% narrower than by G₀W₀ in our tests."], "caution": "Some of these results are doubtful; see the notes after them.", "structure": {"cell": {"a": 7.452, "b": 8.137, "c": 10.425, "alpha": 67.84, "beta": 79.98, "gamma": 75.67}, "sites": [["C", "2i", 0.0377, 0.4423, 0.204], ["C", "2i", 0.0503, 0.5275, 0.2948], ["C", "2i", 0.1105, 0.3845, 0.6507], ["C", "2i", 0.1342, 0.5518, 0.8337], ["C", "2i", 0.2035, 0.0373, 0.989], ["C", "2i", 0.2343, 0.8341, 0.427], ["C", "2i", 0.2391, 0.9903, 0.1259], ["C", "2i", 0.2614, 0.9827, 0.4712], ["C", "2i", 0.2852, 0.3769, 0.6872], ["C", "2i", 0.285, 0.9229, 0.9149], ["C", "2i", 0.2942, 0.4595, 0.7808], ["C", "2i", 0.3553, 0.8264, 0.1923], ["C", "2i", 0.4011, 0.7597, 0.98], ["C", "2i", 0.4334, 0.7116, 0.1176], ["C", "2i", 0.4498, 0.302, 0.6098], ["H", "2i", 0.1055, 0.3202, 0.5778], ["H", "2i", 0.1051, 0.8808, 0.3771], ["H", "2i", 0.1632, 0.3714, 0.1624], ["H", "2i", 0.1105, 0.1639, 0.9405], ["H", "2i", 0.1471, 0.6183, 0.9033], ["H", "2i", 0.1846, 0.5206, 0.3251], ["H", "2i", 0.1763, 0.0811, 0.1823], ["H", "2i", 0.2174, 0.7191, 0.5219], ["H", "2i", 0.2585, 0.9592, 0.8076], ["H", "2i", 0.3863, 0.1782, 0.4197], ["H", "2i", 0.4653, 0.6666, 0.9257], ["O", "2i", 0.1862, 1.0014, 0.5793], ["O", "2i", 0.3684, 0.0902, 0.3801], ["O", "2i", 0.4386, 0.3145, 0.4889], ["O", "2i", 0.4621, 0.4593, 0.8187], ["N", "2i", 0.3849, 0.7771, 0.3338]], "relaxed_in": "r²SCAN+rVV10", "starting_structure": "a measured one from the Crystallography Open Database"}, "values": {"filled_shells": {"C 2p": {"electrons_per_atom": 2.7, "centre_eV": -5.25, "lower_mark_eV": -9.9, "upper_mark_eV": -1.2}, "H 1s": {"electrons_per_atom": 0.7, "centre_eV": -6.06, "lower_mark_eV": -10.3, "upper_mark_eV": -3.5}, "O 2p": {"electrons_per_atom": 4.6, "centre_eV": -4.36, "lower_mark_eV": -8.9, "upper_mark_eV": -1.3}, "N 2p": {"electrons_per_atom": 3.3, "centre_eV": -5.93, "lower_mark_eV": -10.9, "upper_mark_eV": -0.9}}, "shares_within_0.3_eV_of_the_valence_band_top_percent": {"C 2p": 70, "O 2p": 14, "N 2p": 12, "H 1s": 1, "the rest": 2}, "shares_within_0.3_eV_of_the_conduction_band_bottom_percent": {"C 2p": 79, "O 2p": 10, "N 2p": 6, "H 1s": 1, "the rest": 4}, "shares_of_the_highest_filled_state_percent": {"C 2p": 72, "O 2p": 15, "N 2p": 9, "H 1s": 1, "the rest": 2}, "shares_of_the_lowest_empty_state_percent": {"C 2p": 80, "O 2p": 9, "N 2p": 6, "H 1s": 1, "the rest": 5}}, "ground_state": {"method": "r²SCAN+rVV10", "program": "our DFT code", "energy_above_hull_meV_per_atom": 225, "magnetic_order": "none"}, "notes_on_the_results": {"notes": ["What a shell has below the lowest energy that is counted, as in the 2s bands of N, O and F, is left out, so its count can be short. That limit may run through a band here, so the marks and centres of H 1s and N 2p may depend on it."]}, "run_times": {"this_property": ["Our DFT code, r²SCAN+rVV10 single point with density of states (62 atoms, 48 k-points, 384-point k-mesh for the density of states): 2.0 min on 16 vCPUs (AMD EPYC)."]}}